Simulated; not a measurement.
{"film": "amorphous In–Ga oxide (In:Ga = 1:1)", "defect": "an added H₂ molecule", "series": "H₂ molecules in amorphous In–Ga oxide (In:Ga = 1:1), from site to site", "method": "Plane-wave PAW DFT in our DFT code, at the one k-point (¼, ¼, ¼) and at the film's own fixed lattice. r²SCAN found the structures, with the middle of a smooth cutoff at 330 eV in the searches and then at 540 eV. HSE06, DD-PBE0 and HISS are single points at those structures, at 510 eV. DD-PBE0 has 1/ε∞ = 0.275 of exact exchange, by the film's calculated ε∞, and HISS is a double range-separated hybrid. An even number of electrons was relaxed without spin, and then tested for a lower magnetic state in r²SCAN, but in the hybrids only at saddles with a narrow gap. \"HSE06, relaxed\" is no single point, but has each structure converged again in HSE06. At each charge DFT relaxed starting structures about the site, and for a full shell that stayed there a learned potential proposed more. The lowest form at the site was taken, which needn't be the lowest in the cell. Where hops were searched, it then settled, step by step, into any lower minimum that it reaches with its electrons kept, either over less than 0.2 eV or, if that minimum is no hop away, by a way no higher than its lowest hop. Values are for the settled form unless they say otherwise. Only intact H₂ was searched, and a split pair may lie lower. Its turning is treated as a harmonic vibration, which is crude in a wide void. A formation energy has the Fermi level at the conduction edge, counts O from ½O₂ and H from ½H₂ at rest, and has Kumagai and Oba's correction for a charge's images. A level (q/q′) is the Fermi level at which those charges tie. Levels are counted from the same method's conduction edge in the perfect cell, with its atoms at rest, so a negative one is in the gap and a positive one in the band. That edge is at Γ, from a 2×2×2 mesh. Electrons that spread over more than a quarter of the atoms are the band's, and give no value. Atoms' shares and charges, lengths and harmonic wavenumbers are r²SCAN's. A free energy adds the ideal gas and three modes for each atom that comes or goes, and no other change in the film's vibrations or edges. To see whether the glass itself had relaxed, each full shell's form was undone, with any missing O put back in the best of up to 25 holes. A form one hop away wasn't, and may include such a gain. It's the end of one of the lowest few hops, and others may end lower. In, Ga and Zn count as bonded to O within 2.65, 2.35 and 2.5 Å, and to H within 2.45, 2.2 and 2.25. A bond to O is broken or made if it passes that by 0.15 Å on both sides. Coordinates are in Å from the O, the vacant site, the H or the middle of two H.", "film's_making": "The film is modelled by 8 cubic, periodic and stoichiometric cells of 180 atoms, with no surface and no hydrogen of their own. A learned potential cooled each from a melt, at 10 K/ps from 1,900 to 700 K, at no pressure. r²SCAN relaxed the cells to zero pressure, though a cube keeps a shear stress of about 1 GPa, and aged them: it put a vacancy (neutral, and +2) or a proton at each O, or a hydride beside each metal atom, relaxed, undid that and relaxed again, and kept any form that was over 0.04 eV lower with no O–O or metal–metal bond. A wider search can still find lower ones. A sputtered or ALD film isn't made so, and its structure may differ.", "known_errors": "At 34 sites r²SCAN's search was repeated with twice the effort and another seed. Of their 60 forms, 49 kept their energy within 0.05 eV. Seven came out lower, by up to 0.4 eV (about 30% of r²SCAN's gap), and four higher, by up to 0.75. Forms in five compositions were relaxed again in cells eight times as large, in r²SCAN at the lower cutoff and with no new search. Some bare vacancies then gave their electrons to the band, and fell by 0.4 to 1.5 eV (30% of r²SCAN's gap or more), so the small cell can hold forms that a film wouldn't. They were all three neutral ones whose filled level lay within 0.3 eV of the conduction edge, three of 13 from there to 0.7, and seven of nine at +1 within 0.6, but none of 13 deeper forms. With electrons kept at the defect, 39 levels moved by 0.05 eV (root mean square; 4% of that gap), and 81 formation energies by 0.06, but 20 others, in which more than five atoms move over 0.5 Å, by 0.18 (15%). At the same structures, 16 r²SCAN levels differed in VASP by 0.04 eV, and 40 formation energies by 0.07 (root mean squares; 3 and 5% of the gap). From each method's conduction edge, 29 levels lay on average 0.57 eV higher in r²SCAN than in the RPA with G₀W₀'s edge, and 0.40 higher in HSE06 (19 and 14% of G₀W₀'s gap). DD-PBE0's and HISS's differed from the RPA's by 2 and 5% of it (root mean squares), though their gaps are 17% wider.", "lab_check": "We found no measured energy of H₂ in such a film, so that is unchecked. In crystalline ZnO, r²SCAN's harmonic H–H stretch was 1.4% under the one that measured lines imply.", "cell": {"atoms": "In36 Ga36 O108", "side_Å": 13.26, "film's_density_g/cm³": 6.02}, "site": "cell 7, site 88, an O that was chosen beside its cell's widest void", "cell's_gap_eV": {"r²SCAN": 1.74, "HSE06": 2.77, "DD-PBE0": 3.71, "HISS": 3.72, "HSE06, relaxed": 2.83}, "charges": [{"charge": "0", "starting_structures": "33, of which 3 went to another place or bonding", "hydrogen_is": "one H on metal and a hydroxyl", "hydrogen": [{"nearest_O_Å": 0.972, "next_O_Å": 2.14, "between_those_O_Å": 2.64, "nearest_O's_metals": "In at 2.12 Å (6 O), In at 2.12 Å (5 O), In at 2.64 Å (6 O)", "other_H_Å": 1.866, "Bader_charge_e": 0.61}, {"nearest_O_Å": 2.575, "its_metals": "In at 1.80 Å (5 O)", "other_H_Å": 1.866, "Bader_charge_e": -0.44}], "from_the_chosen_site_Å": 2.91, "film's_change": {"furthest_move": "In by 0.40 Å"}, "atoms_within_3.5_Å_xyz": "H 0.11 0.40 -0.84; H -0.11 -0.40 0.84; O 0.56 1.14 -1.28; O -2.00 0.74 -0.73; In -0.05 0.71 2.26; Ga -2.42 -0.54 0.53; O -0.17 2.65 1.02; O 2.14 1.14 1.54; O -1.95 -2.20 -0.08; In 1.72 2.41 -0.04; O 1.27 -2.47 -1.04; O -2.24 0.03 2.22; In -1.46 2.72 -0.65; O 0.09 -0.92 -3.15; In 1.54 0.61 -3.08", "H's_wavenumbers_cm⁻¹": [3615, 1511, 952, 791, 622, 573], "formation_energy_eV": {"r²SCAN": -0.3, "HSE06": -0.27, "DD-PBE0": -0.3, "HISS": -0.33, "HSE06, relaxed": -0.28}, "to_add_for_a_free_energy_eV": {"for its H, against 0.05 bar of H₂": {"100 °C": 0.73, "250 °C": 0.97, "400 °C": 1.21}}}], "notes": ["At charge 0, it settled outside the places or the bonding that were searched, and the values are for where it went."], "note_on_the_runs": "A run of rough relaxations has up to four, with the time of all and the steps of the longest.", "run_times": ["rough r²SCAN relaxations of a search, in our DFT code, 12 runs (180 to 182 atoms): 55 to 530 s each on 8 vCPUs (AMD EPYC).", "relaxations with a learned potential, and not DFT (182 atoms): 6 s on one shared H100.", "r²SCAN relaxation and single point, in our DFT code (182 atoms): 296 s on 8 vCPUs (AMD EPYC).", "single points in HSE06, DD-PBE0, HISS, with the search for lower states, in our DFT code, 2 runs (180 to 182 atoms): 43 to 53 s each on one H200.", "HSE06 relaxation and single point, in our DFT code, 2 runs (180 to 182 atoms): 24 to 26 s each on one H200.", "r²SCAN force constants by finite differences, in our DFT code (182 atoms): 1,022 s on 8 vCPUs (AMD EPYC).", "the molecule H₂ in each method, in our DFT code (2 atoms): 149 s on 8 vCPUs (AMD EPYC).", "r²SCAN relaxation and single point, in our DFT code (180 atoms): 15 s on one H200.", "single points in r²SCAN, HSE06, DD-PBE0, HISS, with the search for lower states, in our DFT code (180 atoms): 165 s on one H100.", "single points in HSE06, with the search for lower states, in our DFT code (180 atoms): 39 s on one H200."]}